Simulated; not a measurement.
{"formula": "Ba2MgBi2", "space_group": "Cmc2_1", "property": "point defect", "of": {"defect": "interstitial Mg"}, "method": {"name": "HSE06 supercell at one k-point, with the atoms held where r²SCAN+rVV10 left them after a search in PBEsol, and corrected for its size", "program": "VASP 6.6.1, with our DFT code for the band gap and the permittivities, and pydefect 0.10.1 for the correction"}, "notes": ["Charges from +2 to 0 were calculated, in a supercell of 50 atoms whose images lie 12.9 Å apart. There, at one mean-value k-point, away from Γ, VASP relaxed seven defect structures with PBEsol, and then, with r²SCAN+rVV10, the best at each charge that the defect held. A relaxation stops, often at its first step in the second functional, once it is predicted to gain under 4 meV more in the first or 8 meV in the second, and that gain is counted. One that runs out of steps may have up to 50 meV left. The size correction (after Kumagai and Oba) uses a static permittivity of 16.1 to 16.4 by axis.", "Only its likeliest places were calculated, so a lower one may have been missed. Only the nearest neighbours are listed, so longer bonds may be left out.", "The remaining notes are on the crystal's structure and ground state.", "The ground state's two gaps alone don't show whether spin–orbit coupling has inverted the bands.", "Without spin–orbit coupling, the gap in r²SCAN+rVV10 of a compound of Pb, Bi or Po can be far wider than the real one, as it is in PbTe and Bi₂Te₃.", "With spin–orbit coupling a gap in r²SCAN+rVV10 is usually too narrow, unless the bands are inverted, so it needn't be nearer the real one than the gap without."], "caution": "Some of these results are doubtful; see the notes after them.", "structure": {"cell": {"a": 4.996, "b": 18.659, "c": 8.538}, "sites": [["Ba", "4a", 0, 0.0325, 0], ["Ba", "4a", 0, 0.205, 0.3254], ["Mg", "4a", 0, 0.4076, 0.148], ["Bi", "4a", 0, 0.1686, 0.7278], ["Bi", "4a", 0, 0.4372, 0.7929]], "relaxed_in": "r²SCAN+rVV10", "starting_structure": "a calculated one from the Open Quantum Materials Database"}, "values": {"host_band_gap_eV": 0.95, "stable_charges": [2, 1, 0], "further_charges_may_be_stable": true, "transition_levels": [{"charges": "+2/+1", "above_valence_band_eV": null, "below_conduction_band_eV": null}, {"charges": "+1/0", "above_valence_band_eV": null, "below_conduction_band_eV": null}]}, "ground_state": {"method": "r²SCAN+rVV10", "program": "our DFT code", "energy_above_hull_meV_per_atom": 0, "magnetic_order": "none"}, "notes_on_the_results": {"notes": ["VASP then ran HSE06 on three of the defect's structures and on the perfect cell, with the atoms held. Those are the states that were stable in r²SCAN or might become so, and the hybrid hasn't tested any other charge. The valence-band top is the perfect cell's highest level, moved by r²SCAN's step from its k-point to the true top, and the gap of 1.0 eV is HSE06's by our DFT code. These values leave out spin–orbit coupling, which narrows the ground state's gap by 0.42 eV.", "A carrier is widely spread in the hybrid. In so small a cell its exchange with itself and the size correction then make its level too deep, so that isn't settled.", "As the Fermi level rises through the gap, the defect's charge goes from +2 to +1, then 0. (+2/+1) isn't settled, and came out 0.83 eV above the valence-band top and 0.12 eV below the conduction-band bottom. (+1/0) isn't settled, and came out 0.94 eV above the valence-band top and 0.01 eV below the conduction-band bottom. No negative state was found to be stable in the gap.", "Counting from the valence-band top, the study from r²SCAN+rVV10's energies, in the same gap, has (+2/+1) at 0.82 eV; (+1/0) not settled.", "At a charge of +2, it has 4 Bi at 3.00 to 3.20 Å, 1 Ba at 3.47 Å and 1 Mg at 3.49 Å, and one Ba atom has moved 0.8 Å away from it. At a charge of +1, with one unpaired electron, it has 4 Bi at 3.03 to 3.33 Å, 1 Ba at 3.42 Å and 1 Mg at 3.43 Å, and one Ba atom has moved 0.7 Å away from it. At a charge of 0, it has 4 Bi at 3.04 to 3.55 Å, 3 Ba at 3.35 to 3.63 Å and 1 Mg at 3.38 Å.", "At a charge of +1 and 0 a carrier has a wide orbital, which in so small a cell gains up to 0.07 eV too much by exchange with itself, so it may be bound that much less.", "No run was made at a negative charge, since the search stops where PBEsol shows no level of the defect's own for more electrons, so such a state isn't ruled out.", "Another form of this crystal is 3 meV per atom lower, so this one may be unstable to a distortion that this supercell can't hold."], "on_the_method": {"known_error": "This sort of defect wasn't checked systematically, but donors' levels deeper than 0.1 eV were 0.3 eV from measured ones on average, and anion vacancies' 0.5 eV."}}, "run_times": {"this_property": ["Our DFT code, r²SCAN single point, 2 runs (10 atoms): 17 s (24 k-points) and 34 s (144 k-points) on 4 vCPUs (AMD EPYC).", "Our DFT code, r²SCAN single point with band energies (10 atoms, 60 k-points, bands at 102 k-points): 25 s on 16 vCPUs (AMD EPYC).", "Our DFT code, r²SCAN single point with band energies (10 atoms, 60 k-points, bands at 11 k-points): 23 s on 4 vCPUs (AMD EPYC).", "Our DFT code, HSE06 single point with band energies (10 atoms, 48 k-points, bands at 2 k-points): 2.0 min on 32 vCPUs (AMD EPYC).", "Our DFT code, r²SCAN single point with band energies (10 atoms, 48 k-points, bands at 4 k-points): 14 s on 4 vCPUs (Intel Xeon).", "Our DFT code, r²SCAN DFPT Γ-point phonons, permittivity and Born charges with their ground state (10 atoms, 60 k-points, 540-point k-mesh for the density and further k-points of its own for the field's response): 3.2 min on 16 vCPUs (AMD EPYC).", "pydefect, finite-size charge corrections, 9 runs: 2 to 3 s each on 4 vCPUs (AMD EPYC), summing to 20 s.", "Its runs, timed or not, include those on the perfect crystal, and the semilocal search for the defect's structures."]}}